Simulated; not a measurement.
{"formula": "Sc4Au5Zn", "space_group": "P4/mmm", "property": "Bader charges", "method": {"name": "r²SCAN, with Bader's analysis of the density", "program": "our DFT code", "known_error": "In our tests on over 100 crystals, our DFT code's and VASP's mean charges of an element differed by 0.01 e in the median, and by about 0.3 e at most, in perchlorates, where our DFT code's match a calculation with all the electrons."}, "notes": ["Sites are numbered by element in the order of the structure's list, and are given only where an element's atoms differ by 0.05 e or more.", "A Bader charge is not an oxidation state: in a salt it's usually smaller, and in an alloy it also counts how the atoms share the space.", "Our own script averages the atoms' charges, and gives any maximum of the density on a bond between two like atoms of a non-metal or metalloid to those atoms.", "Electrons between the atoms, as in an electride, count as an atom's unless the density has a maximum there.", "The values leave out spin–orbit coupling."], "structure": {"cell": {"a": 3.361, "c": 16.492}, "sites": [["Sc", "2g", 0, 0, 0.1031], ["Sc", "2g", 0, 0, 0.3115], ["Au", "1c", 0.5, 0.5, 0], ["Au", "2h", 0.5, 0.5, 0.2053], ["Au", "2h", 0.5, 0.5, 0.4092], ["Zn", "1b", 0, 0, 0.5]], "relaxed_in": "r²SCAN", "starting_structure": "a calculated one from the Alexandria database"}, "values": {"mean_charges_e": {"Sc": 1.67, "Au": -1.42, "Zn": 0.43}, "charges_of_unlike_sites_e": {"Au1": -1.66, "Au2": -1.6, "Au3": -1.11}, "mean_basin_volumes_Å3": {"Sc": 10.8, "Au": 26.0, "Zn": 13.1}}, "ground_state": {"method": "r²SCAN", "program": "our DFT code", "energy_above_hull_meV_per_atom": 53, "magnetic_order": "none"}, "run_times": {"this_property": ["Our DFT code, r²SCAN single point with Bader charges (10 atoms, 484 k-points): 25 s on 4 vCPUs (AMD EPYC)."]}}